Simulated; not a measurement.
{"formula": "HgMnSbI6", "space_group": "P312", "property": "band gap", "method": {"name": "HSE06, without phonons or spin–orbit coupling", "program": "dft", "known_error": "In our tests HSE06 left no gap in two magnets that are measured to have one of about 1 eV or more."}, "notes": ["The calculation keeps the crystal's symmetry, so it could miss a gap that needs orbitals or charges to order, or atoms to pair.", "The remaining notes are on the crystal's structure and ground state.", "r²SCAN+U+rVV10 can choose the wrong magnetic order, or give one to a crystal that really has none."], "caution": "The crystal's structure or ground state is in some doubt; see the notes after the results.", "structure": {"cell": {"a": 7.456, "c": 7.137}, "sites": [["Hg", "1a", 0, 0, 0], ["Mn", "1d", "1/3", "2/3", 0.5], ["Sb", "1f", "2/3", "1/3", 0.5], ["I", "6l", 0.0111, 0.3571, 0.74]], "relaxed_in": "r²SCAN+U+rVV10 (U = 1.7 eV on Mn)", "starting_structure": "a calculated one from the Alexandria database"}, "values": {"band_gap_eV": 0.0, "sizes_of_the_largest_moments_within_atomic_spheres_μB": {"Mn": 4.59, "Hg": 0.27}}, "ground_state": {"method": "r²SCAN+U+rVV10", "program": "dft", "energy_above_hull_meV_per_atom": 102, "band_gap_eV": 0.0, "band_gap_with_spin_orbit_eV": 0.0, "magnetic_order": "ferromagnetic"}, "notes_on_the_results": {"notes": ["It isn't counted as a half-metal in HSE06: the minority spin has a gap of 1.53 eV, but the Fermi level lies at or beyond its lower edge.", "The remaining notes are on the crystal's structure and ground state.", "The crystal comes out as a metal with its U, which suits insulators: a U favours moments, and an order of charges or orbitals that would open a gap can be missed."]}, "run_times": {"this_property": ["HSE06 single point with band energies (9 atoms, 4×4×4 k-mesh, bands at 3 k-points, spin-polarised): 2.2 min on 16 vCPUs (Intel Xeon).", "HSE06 single point with band energies (9 atoms, 4×4×4 k-mesh, bands at 3 k-points, spin-polarised): 49 s on 32 vCPUs (AMD EPYC).", "PBEsol+U single point, 2 runs (9 atoms, 2×2×2 k-mesh, spin-polarised): 4 s each on 4 vCPUs (AMD EPYC).", "PBEsol+U search for the lowest filling of the orbitals (9 atoms, 2×2×2 k-mesh, spin-polarised, light settings): 4 s on 4 vCPUs (AMD EPYC).", "Together these used 63 vCPU-minutes."]}}